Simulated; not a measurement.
{"formula": "Li3LaBi2", "space_group": "P-3m1", "property": "large polarons", "method": {"name": "r²SCAN, by Fröhlich's model and Feynman's solution of it, from the band masses, the Born charges and the vibrations at Γ", "program": "dft", "known_error": "In our tests on six simple semiconductors and halides, the electrons' coupling lay within 20% of the value that follows from measurements in five (listed by Devreese, arXiv:cond-mat/0004497) and was half of it in CuCl (whose measured phonon we took from memory), and holes, edges of d or f bands and compounds of Pb, Bi or Po weren't tested."}, "notes": ["Spin–orbit coupling is left out. Where an edge is made of the levels of Bi, other than s levels, it can change that carrier's mass severalfold, and the other values change with the mass.", "Masses are in electron masses, at the polar phonons' energy from each band edge, and α is the Fröhlich coupling. The model leaves out short-range forces, which can trap a carrier whatever its α.", "The remaining notes are on the crystal's structure and ground state.", "Without spin–orbit coupling, the gap in r²SCAN of a compound of Pb, Bi or Po can be far wider than the real one, as it is in PbTe and Bi₂Te₃.", "With spin–orbit coupling a gap in r²SCAN is usually too narrow, so it needn't be nearer the real one than the gap without."], "caution": "Some of these results are doubtful; see the notes after them.", "values": {"electron_frohlich_coupling": 0.54, "electron_polaron_binding_meV": 12, "electron_polaron_mass_m_e": 0.35, "hole_frohlich_coupling": 0.722, "hole_polaron_binding_meV": 15, "hole_polaron_mass_m_e": 0.47, "mean_longitudinal_polar_phonon_meV": 21}, "structure": {"cell": {"a": 4.733, "c": 7.604}, "sites": [["Li", "1a", 0, 0, 0], ["Li", "2d", "1/3", "2/3", 0.1416], ["La", "1b", 0, 0, 0.5], ["Bi", "2d", "1/3", "2/3", 0.7563]], "relaxed_in": "r²SCAN", "starting_structure": "a measured one from the Crystallography Open Database"}, "ground_state": {"method": "r²SCAN", "program": "dft", "energy_above_hull_meV_per_atom": 0, "magnetic_order": "none"}, "notes_on_the_results": {"notes": ["ε∞ is 14.40 and ε₀ is 28.7, and 1/ε∞ − 1/ε₀, as a mean over directions, is 0.0346. The longitudinal polar modes that screen most lie between 13 and 36 meV.", "Electrons, at L: the conductivity mass is 0.31, and α uses ⟨√m⟩² = 0.37. Summed over the polar modes, α is 0.54, and with a mean phonon of 21 meV the length √(ħ/2mω) is 22.1 Å. The polaron is bound by 11.6 meV, and its mass is 0.35. With the band's anisotropy, the coupling is taken to add to the polaron's mass as α = 0.65 would in a round band. By direction and band, the masses run from about 0.21 to 1.6 or more, so one mass stands for them only roughly.", "Holes, at Γ: the conductivity mass is 0.36, and α uses ⟨√m⟩² = 0.67. Summed over the polar modes, α is 0.72, and with a mean phonon of 21 meV the length √(ħ/2mω) is 16.4 Å. The polaron is bound by 15.4 meV, and its mass is 0.47. With the band's anisotropy, the coupling is taken to add to the polaron's mass as α = 1.38 would in a round band. By direction and band, the masses run from about 0.11 to 2.8 or more, so one mass stands for them only roughly.", "With so narrow a calculated gap, ε∞ and a light band's mass can be far off, and the polarons' values with them.", "Spin–orbit coupling closes the gap in r²SCAN, so these values, which leave it out, may be far off."]}, "run_times": {"this_property": ["r²SCAN DFPT Γ-point phonons, permittivity and Born charges with their ground state (6 atoms, 196 k-points, 2,025-point k-mesh for the density and further k-points of its own for the field's response): 4.7 min on 4 vCPUs (Intel Xeon Platinum 8488C).", "r²SCAN single point with band energies, 2 runs (6 atoms, 196 k-points): 6 s (bands at 56 k-points) and 7 s (bands at 98 k-points) on 4 vCPUs (Intel Xeon).", "Together these used 20 vCPU-minutes."]}}